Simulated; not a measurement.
{"formula": "Cu2Ag8In", "space_group": "C2/m", "property": "plasma frequency and Fermi velocity", "method": {"name": "r²SCAN", "program": "The DFT code and BoltzTraP2 26.3.1", "known_error": "In our tests on 28 metals, its plasma frequencies missed the measured ones by 13% in the median and were mostly too high, most of all in the magnets Fe and FeSn, at 1.7 and 2.6 times the measured."}, "notes": ["BoltzTraP2 interpolated the bands from 7192 irreducible k-points. The sums over the Fermi surface are at 300 K, without spin–orbit coupling. The plasma frequency is Drude's, unscreened. All electrons are taken to have one mean free path λ, which isn't calculated. Correlations that make electrons heavier are left out."], "structure": {"cell": {"a": 14.48, "b": 4.091, "c": 6.457, "beta": 106.5}, "sites": [["Cu", "4i", 0.2723, 0, 0.3661], ["Ag", "4i", 0.1004, 0, 0.4664], ["Ag", "4i", 0.1844, 0, 0.9186], ["Ag", "4i", 0.3542, 0, 0.7937], ["Ag", "4i", 0.4504, 0, 0.2755], ["In", "2a", 0, 0, 0]], "relaxed_in": "r²SCAN", "starting_structure": "a calculated one from the Alexandria database"}, "values": {"plasma_frequency_eV": 7.52, "rms_fermi_velocity_1e5_m_per_s": 11.5, "resistivity_times_mean_free_path_1e-16_ohm_m2": 10.4, "lowest_plasma_frequency_eV": 7.21, "highest_plasma_frequency_eV": 7.7, "resistivity_times_mean_free_path_along_best_axis_1e-16_ohm_m2": 10.0, "resistivity_times_mean_free_path_along_worst_axis_1e-16_ohm_m2": 11.1}, "ground_state": {"method": "r²SCAN", "program": "dft", "energy_above_hull_meV_per_atom": 69, "magnetic_order": "none"}, "notes_on_the_results": {"notes": ["The plasma frequency is 7.70 eV at 2° from [10−1], 7.65 along b and 7.21 at 23° from the normal to the ab plane, with a root mean square of 7.52. On their own k-mesh, these sums have 0.27 states per eV and atom at the Fermi level.", "The resistivity times λ is 10.0 × 10⁻¹⁶ Ω m² along b, 10.1 at 17° from a and 11.1 at 17° from the normal to the ab plane, with a harmonic mean of 10.4."]}, "run_times": {"this_property": ["r²SCAN single point with band energies, 21 runs (11 atoms, 240 k-points): from 10 s (bands at 121 k-points) to 70 s (bands at 645 k-points) on 16 vCPUs, summing to 7.6 min.", "BoltzTraP2, band interpolation and Boltzmann transport, 4 runs (11 atoms): from 10 s (5 bands, 121 irreducible k-points) to 40 s (6 bands, 2,577 irreducible k-points) on 4 vCPUs (AMD EPYC), summing to 73 s.", "BoltzTraP2, band interpolation and Boltzmann transport (11 atoms, 6 bands, 7,192 irreducible k-points): 2.3 min on 32 vCPUs (Intel Xeon).", "Together these used 3.3 vCPU-hours."]}}